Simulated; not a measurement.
{"series": "Hyperfine couplings: pairs of H in oxygen vacancies in amorphous In–Ga–Zn oxide (In:Ga:Zn = 1:4:1)", "what_changes": "the site", "about": "These values are gathered from the members' own records, and the series may have further members that aren't given here. A pair of members is compared in the methods that have both. The methods disagree on it if two put it in opposite orders, each by more than any stated margin, and it's otherwise too close to tell if one is within that margin. Signs are counted likewise. A percentage is null where the mean size is within the margin. Agreement between methods doesn't show that they're right.", "quantities": [{"quantity": "the standard deviation of the whole ESR pattern at charge +1 (with one electron trapped on metals), in mT", "methods_and_checks": ["Plane-wave PAW DFT in VASP 6.6.1, with the potentials In_d, Ga_d_GW, Zn, O and H, at 450 eV, in a periodic amorphous cell of about 72 metal atoms, made self-consistent at the one k-point (¼, ¼, ¼). Each run begins with a rough one in PBEsol, which in a charged cell gives a BRMIX warning, as it starts from neutral atoms. Every run is a single point at a structure that r²SCAN relaxed in our DFT code, in a cell that a learned potential had quenched. A defect's structure is a minimum from a search about one site. It needn't be the lowest there, nor its charge the stable one. The cell has one defect for about 100 O, and a uniform background cancels any charge. Its O are matched to the perfect film's by the least movement, which also names any vacant site, and a distance from the defect is from the nearest of that site and its H. r²SCAN and LAK are meta-GGAs, and HSE06 is a screened hybrid. A hyperfine coupling, as ESR or ENDOR sees it, is between the cell's one unpaired electron and a nucleus, with the atoms at rest, scalar relativity and no spin–orbit coupling. It has an isotropic (Fermi contact) part and a dipolar one, and its principal values include both. The core's polarisation is included for O, and left out for the metals. The nuclear g-factors are 5.586 for ¹H, −0.758 for ¹⁷O, 1.231 for ¹¹⁵In, 1.344 for ⁶⁹Ga and 0.350 for ⁶⁷Zn, from PySCF's table. An atom's spin is that within its own sphere, so the atoms' spins add up to less than one, and H's small sphere holds only about 37% of a neutral H atom's. The spread is the share of the atoms over which the spin lies, by the participation ratio of their spins' sizes. The pattern's standard deviation is that in field of all the ESR lines together, resolved splittings included, from the couplings of all the cell's In, Ga and H, taken as those isotopes, over all directions, at a g of 2 and in a much greater field. It isn't one line's width, and where one nucleus gives most of it, ESR may see separate lines. In, Ga and Zn count as bonded to O within 2.65, 2.35 and 2.5 Å, and to H within 2.45, 2.2 and 2.25, and H to O within 1.3. Such a form is almost never the stable one, and many sites have none. Of about 2,100, 99% lay over the mean of the two neighbouring charges in HSE06, and a neutral H atom by 1.7 to 3.2 eV. In eight small radicals in r²SCAN, each element's largest principal values were on average within 3% of those of PySCF with all electrons. In another, whose spin lies in a p orbital of O, r²SCAN's isotropic part there was 50% too large, and HSE06's 4%. At a Zn with spin in its d shell, the core's term that is left out can exceed the isotropic coupling. In six defects' cells in r²SCAN, four k-points moved the largest isotropic coupling by at most 3%, though in three the gap closed, so a larger cell, which wasn't tried, might not hold the electron so. LAK's and HSE06's values are at r²SCAN's structure, and would differ at their own. No second code has repeated a film. Against the largest principal values at ten nuclei, of interstitial Zn in ZnSe, H in CaF₂, muonium in MgO and the radicals ZnH, GaO and InO, HSE06's median miss was 5%, with eight within 30%, which passes our bars of 15% and three quarters. r²SCAN's was 5%, and LAK's 6%. But the only Ga and In among them, in GaO and InO, were 46 and 68% too small in HSE06, 30 and 44% in r²SCAN, and 10 and 12% in LAK. We found no measured coupling of a vacancy, or in a film."], "members": [{"member": "cell 1, site 158", "r²SCAN": 64.0, "LAK": 63.2, "HSE06": 62.8}, {"member": "cell 2, site 164", "r²SCAN": 138.1, "LAK": 145.1, "HSE06": 141.8}], "agreement": {"margin": 1.0, "all methods": {"on_each_member's_sign": {"agree": 2, "disagree": 0}, "on_each_pair's_order": {"agree": 1, "disagree": 0}}, "LAK against r²SCAN": {"on_each_member's_sign": {"agree": 2, "disagree": 0}, "on_each_pair's_order": {"agree": 1, "disagree": 0}, "mean_difference": 3.1, "mean_absolute_difference_as_percent_of_the_mean_size": 3.9, "mean_absolute_difference_in_changes_between_members_as_percent_of_their_mean_size": 10.5}, "HSE06 against r²SCAN": {"on_each_member's_sign": {"agree": 2, "disagree": 0}, "on_each_pair's_order": {"agree": 1, "disagree": 0}, "mean_difference": 1.25, "mean_absolute_difference_as_percent_of_the_mean_size": 2.4, "mean_absolute_difference_in_changes_between_members_as_percent_of_their_mean_size": 6.6}}}, {"quantity": "⁶⁹Ga's isotropic coupling at the metal with the most spin at charge +1 (with one electron trapped on metals), in MHz", "methods_and_checks": ["Plane-wave PAW DFT in VASP 6.6.1, with the potentials In_d, Ga_d_GW, Zn, O and H, at 450 eV, in a periodic amorphous cell of about 72 metal atoms, made self-consistent at the one k-point (¼, ¼, ¼). Each run begins with a rough one in PBEsol, which in a charged cell gives a BRMIX warning, as it starts from neutral atoms. Every run is a single point at a structure that r²SCAN relaxed in our DFT code, in a cell that a learned potential had quenched. A defect's structure is a minimum from a search about one site. It needn't be the lowest there, nor its charge the stable one. The cell has one defect for about 100 O, and a uniform background cancels any charge. Its O are matched to the perfect film's by the least movement, which also names any vacant site, and a distance from the defect is from the nearest of that site and its H. r²SCAN and LAK are meta-GGAs, and HSE06 is a screened hybrid. A hyperfine coupling, as ESR or ENDOR sees it, is between the cell's one unpaired electron and a nucleus, with the atoms at rest, scalar relativity and no spin–orbit coupling. It has an isotropic (Fermi contact) part and a dipolar one, and its principal values include both. The core's polarisation is included for O, and left out for the metals. The nuclear g-factors are 5.586 for ¹H, −0.758 for ¹⁷O, 1.231 for ¹¹⁵In, 1.344 for ⁶⁹Ga and 0.350 for ⁶⁷Zn, from PySCF's table. An atom's spin is that within its own sphere, so the atoms' spins add up to less than one, and H's small sphere holds only about 37% of a neutral H atom's. The spread is the share of the atoms over which the spin lies, by the participation ratio of their spins' sizes. The pattern's standard deviation is that in field of all the ESR lines together, resolved splittings included, from the couplings of all the cell's In, Ga and H, taken as those isotopes, over all directions, at a g of 2 and in a much greater field. It isn't one line's width, and where one nucleus gives most of it, ESR may see separate lines. In, Ga and Zn count as bonded to O within 2.65, 2.35 and 2.5 Å, and to H within 2.45, 2.2 and 2.25, and H to O within 1.3. Such a form is almost never the stable one, and many sites have none. Of about 2,100, 99% lay over the mean of the two neighbouring charges in HSE06, and a neutral H atom by 1.7 to 3.2 eV. In eight small radicals in r²SCAN, each element's largest principal values were on average within 3% of those of PySCF with all electrons. In another, whose spin lies in a p orbital of O, r²SCAN's isotropic part there was 50% too large, and HSE06's 4%. At a Zn with spin in its d shell, the core's term that is left out can exceed the isotropic coupling. In six defects' cells in r²SCAN, four k-points moved the largest isotropic coupling by at most 3%, though in three the gap closed, so a larger cell, which wasn't tried, might not hold the electron so. LAK's and HSE06's values are at r²SCAN's structure, and would differ at their own. No second code has repeated a film. Against the largest principal values at ten nuclei, of interstitial Zn in ZnSe, H in CaF₂, muonium in MgO and the radicals ZnH, GaO and InO, HSE06's median miss was 5%, with eight within 30%, which passes our bars of 15% and three quarters. r²SCAN's was 5%, and LAK's 6%. But the only Ga and In among them, in GaO and InO, were 46 and 68% too small in HSE06, 30 and 44% in r²SCAN, and 10 and 12% in LAK. We found no measured coupling of a vacancy, or in a film."], "members": [{"member": "cell 1, site 158, Ga 55 (4 O and 1 H)", "r²SCAN": 1443.0, "LAK": 1455.0, "HSE06": 1434.0}, {"member": "cell 2, site 164, Ga 13 (3 O and 1 H)", "r²SCAN": 3440.0, "LAK": 3621.0, "HSE06": 3538.0}], "agreement": {"margin": 10.0, "all methods": {"on_each_member's_sign": {"agree": 2, "disagree": 0}, "on_each_pair's_order": {"agree": 1, "disagree": 0}}, "LAK against r²SCAN": {"on_each_member's_sign": {"agree": 2, "disagree": 0}, "on_each_pair's_order": {"agree": 1, "disagree": 0}, "mean_difference": 96.5, "mean_absolute_difference_as_percent_of_the_mean_size": 4.0, "mean_absolute_difference_in_changes_between_members_as_percent_of_their_mean_size": 8.5}, "HSE06 against r²SCAN": {"on_each_member's_sign": {"agree": 2, "disagree": 0}, "on_each_pair's_order": {"agree": 1, "disagree": 0}, "mean_difference": 44.5, "mean_absolute_difference_as_percent_of_the_mean_size": 2.2, "mean_absolute_difference_in_changes_between_members_as_percent_of_their_mean_size": 5.4}}}, {"quantity": "¹H's isotropic coupling at an H that isn't a hydroxyl's at charge +1 (with one electron trapped on metals), in MHz", "methods_and_checks": ["Plane-wave PAW DFT in VASP 6.6.1, with the potentials In_d, Ga_d_GW, Zn, O and H, at 450 eV, in a periodic amorphous cell of about 72 metal atoms, made self-consistent at the one k-point (¼, ¼, ¼). Each run begins with a rough one in PBEsol, which in a charged cell gives a BRMIX warning, as it starts from neutral atoms. Every run is a single point at a structure that r²SCAN relaxed in our DFT code, in a cell that a learned potential had quenched. A defect's structure is a minimum from a search about one site. It needn't be the lowest there, nor its charge the stable one. The cell has one defect for about 100 O, and a uniform background cancels any charge. Its O are matched to the perfect film's by the least movement, which also names any vacant site, and a distance from the defect is from the nearest of that site and its H. r²SCAN and LAK are meta-GGAs, and HSE06 is a screened hybrid. A hyperfine coupling, as ESR or ENDOR sees it, is between the cell's one unpaired electron and a nucleus, with the atoms at rest, scalar relativity and no spin–orbit coupling. It has an isotropic (Fermi contact) part and a dipolar one, and its principal values include both. The core's polarisation is included for O, and left out for the metals. The nuclear g-factors are 5.586 for ¹H, −0.758 for ¹⁷O, 1.231 for ¹¹⁵In, 1.344 for ⁶⁹Ga and 0.350 for ⁶⁷Zn, from PySCF's table. An atom's spin is that within its own sphere, so the atoms' spins add up to less than one, and H's small sphere holds only about 37% of a neutral H atom's. The spread is the share of the atoms over which the spin lies, by the participation ratio of their spins' sizes. The pattern's standard deviation is that in field of all the ESR lines together, resolved splittings included, from the couplings of all the cell's In, Ga and H, taken as those isotopes, over all directions, at a g of 2 and in a much greater field. It isn't one line's width, and where one nucleus gives most of it, ESR may see separate lines. In, Ga and Zn count as bonded to O within 2.65, 2.35 and 2.5 Å, and to H within 2.45, 2.2 and 2.25, and H to O within 1.3. Such a form is almost never the stable one, and many sites have none. Of about 2,100, 99% lay over the mean of the two neighbouring charges in HSE06, and a neutral H atom by 1.7 to 3.2 eV. In eight small radicals in r²SCAN, each element's largest principal values were on average within 3% of those of PySCF with all electrons. In another, whose spin lies in a p orbital of O, r²SCAN's isotropic part there was 50% too large, and HSE06's 4%. At a Zn with spin in its d shell, the core's term that is left out can exceed the isotropic coupling. In six defects' cells in r²SCAN, four k-points moved the largest isotropic coupling by at most 3%, though in three the gap closed, so a larger cell, which wasn't tried, might not hold the electron so. LAK's and HSE06's values are at r²SCAN's structure, and would differ at their own. No second code has repeated a film. Against the largest principal values at ten nuclei, of interstitial Zn in ZnSe, H in CaF₂, muonium in MgO and the radicals ZnH, GaO and InO, HSE06's median miss was 5%, with eight within 30%, which passes our bars of 15% and three quarters. r²SCAN's was 5%, and LAK's 6%. But the only Ga and In among them, in GaO and InO, were 46 and 68% too small in HSE06, 30 and 44% in r²SCAN, and 10 and 12% in LAK. We found no measured coupling of a vacancy, or in a film."], "members": [{"member": "cell 1, site 158, H 173 (Ga)", "r²SCAN": 270.0, "LAK": 270.0, "HSE06": 270.0}, {"member": "cell 1, site 158, H 174 (Ga)", "r²SCAN": 122.0, "LAK": 118.0, "HSE06": 120.0}, {"member": "cell 2, site 164, H 173 (Ga)", "r²SCAN": -49.0, "LAK": -54.0, "HSE06": -50.0}, {"member": "cell 2, site 164, H 174 (no metal)", "r²SCAN": 268.0, "LAK": 268.0, "HSE06": 257.0}], "agreement": {"margin": 10.0, "all methods": {"on_each_member's_sign": {"agree": 4, "disagree": 0}, "on_each_pair's_order": {"agree": 5, "disagree": 0, "too_close_to_tell": 1}}, "LAK against r²SCAN": {"on_each_member's_sign": {"agree": 4, "disagree": 0}, "on_each_pair's_order": {"agree": 5, "disagree": 0, "too_close_to_tell": 1}, "mean_difference": -2.25, "mean_absolute_difference_as_percent_of_the_mean_size": 1.3, "mean_absolute_difference_in_changes_between_members_as_percent_of_their_mean_size": 1.7}, "HSE06 against r²SCAN": {"on_each_member's_sign": {"agree": 4, "disagree": 0}, "on_each_pair's_order": {"agree": 5, "disagree": 0, "too_close_to_tell": 1}, "mean_difference": -3.5, "mean_absolute_difference_as_percent_of_the_mean_size": 2.0, "mean_absolute_difference_in_changes_between_members_as_percent_of_their_mean_size": 3.1}}}, {"quantity": "¹H's isotropic coupling at an H that isn't a hydroxyl's at charge +1 (with a neutral H atom or a hole on O), in MHz", "methods_and_checks": ["Plane-wave PAW DFT in VASP 6.6.1, with the potentials In_d, Ga_d_GW, Zn, O and H, at 450 eV, in a periodic amorphous cell of about 72 metal atoms, made self-consistent at the one k-point (¼, ¼, ¼). Each run begins with a rough one in PBEsol, which in a charged cell gives a BRMIX warning, as it starts from neutral atoms. Every run is a single point at a structure that r²SCAN relaxed in our DFT code, in a cell that a learned potential had quenched. A defect's structure is a minimum from a search about one site. It needn't be the lowest there, nor its charge the stable one. The cell has one defect for about 100 O, and a uniform background cancels any charge. Its O are matched to the perfect film's by the least movement, which also names any vacant site, and a distance from the defect is from the nearest of that site and its H. r²SCAN and LAK are meta-GGAs, and HSE06 is a screened hybrid. A hyperfine coupling, as ESR or ENDOR sees it, is between the cell's one unpaired electron and a nucleus, with the atoms at rest, scalar relativity and no spin–orbit coupling. It has an isotropic (Fermi contact) part and a dipolar one, and its principal values include both. The core's polarisation is included for O, and left out for the metals. The nuclear g-factors are 5.586 for ¹H, −0.758 for ¹⁷O, 1.231 for ¹¹⁵In, 1.344 for ⁶⁹Ga and 0.350 for ⁶⁷Zn, from PySCF's table. An atom's spin is that within its own sphere, so the atoms' spins add up to less than one, and H's small sphere holds only about 37% of a neutral H atom's. The spread is the share of the atoms over which the spin lies, by the participation ratio of their spins' sizes. The pattern's standard deviation is that in field of all the ESR lines together, resolved splittings included, from the couplings of all the cell's In, Ga and H, taken as those isotopes, over all directions, at a g of 2 and in a much greater field. It isn't one line's width, and where one nucleus gives most of it, ESR may see separate lines. In, Ga and Zn count as bonded to O within 2.65, 2.35 and 2.5 Å, and to H within 2.45, 2.2 and 2.25, and H to O within 1.3. Such a form is almost never the stable one, and many sites have none. Of about 2,100, 99% lay over the mean of the two neighbouring charges in HSE06, and a neutral H atom by 1.7 to 3.2 eV. In eight small radicals in r²SCAN, each element's largest principal values were on average within 3% of those of PySCF with all electrons. In another, whose spin lies in a p orbital of O, r²SCAN's isotropic part there was 50% too large, and HSE06's 4%. At a Zn with spin in its d shell, the core's term that is left out can exceed the isotropic coupling. In six defects' cells in r²SCAN, four k-points moved the largest isotropic coupling by at most 3%, though in three the gap closed, so a larger cell, which wasn't tried, might not hold the electron so. LAK's and HSE06's values are at r²SCAN's structure, and would differ at their own. No second code has repeated a film. Against the largest principal values at ten nuclei, of interstitial Zn in ZnSe, H in CaF₂, muonium in MgO and the radicals ZnH, GaO and InO, HSE06's median miss was 5%, with eight within 30%, which passes our bars of 15% and three quarters. r²SCAN's was 5%, and LAK's 6%. But the only Ga and In among them, in GaO and InO, were 46 and 68% too small in HSE06, 30 and 44% in r²SCAN, and 10 and 12% in LAK. We found no measured coupling of a vacancy, or in a film."], "members": [{"member": "cell 5, site 133, H 173 (Ga2)", "note": "Its form relaxes to another structure in HSE06, and ionises.", "r²SCAN": 27.0, "LAK": 26.0, "HSE06": 26.0}, {"member": "cell 5, site 133, H 174 (Zn)", "note": "Its form relaxes to another structure in HSE06, and ionises.", "r²SCAN": 1065.0, "LAK": 1064.0, "HSE06": 1109.0}], "agreement": {"margin": 10.0, "all methods": {"on_each_member's_sign": {"agree": 2, "disagree": 0}, "on_each_pair's_order": {"agree": 1, "disagree": 0}}, "LAK against r²SCAN": {"on_each_member's_sign": {"agree": 2, "disagree": 0}, "on_each_pair's_order": {"agree": 1, "disagree": 0}, "mean_difference": -1.0, "mean_absolute_difference_as_percent_of_the_mean_size": 0.2, "mean_absolute_difference_in_changes_between_members_as_percent_of_their_mean_size": 0.0}, "HSE06 against r²SCAN": {"on_each_member's_sign": {"agree": 2, "disagree": 0}, "on_each_pair's_order": {"agree": 1, "disagree": 0}, "mean_difference": 21.5, "mean_absolute_difference_as_percent_of_the_mean_size": 4.1, "mean_absolute_difference_in_changes_between_members_as_percent_of_their_mean_size": 4.3}}}]}